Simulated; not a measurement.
{"formula": "C6H10CdN4O8S2", "space_group": "P2_1/c", "property": "effective masses", "method": {"name": "r²SCAN+rVV10 without spin–orbit coupling or phonons, as the bare bands' conductivity masses, averaged over each edge's carriers at 300 K", "program": "The DFT code and BoltzTraP2 26.3.1"}, "notes": ["The layers lie in the bc plane.", "A carrier's mass is the harmonic mean over directions.", "The distance to the next band is the least at one k-point, among the states within 0.1 eV of the edge.", "Coordinates of k are in the reciprocal axes of the conventional cell.", "The remaining notes are on the crystal's structure and ground state.", "The gap in r²SCAN+rVV10 is typically 20 to 30% too narrow, by our tests."], "caution": "Some of these results are doubtful; see the notes after them.", "structure": {"cell": {"a": 8.684, "b": 10.02, "c": 7.388, "beta": 99.04}, "sites": [["Cd", "2a", 0, 0, 0], ["C", "4e", 0.1189, 0.1943, 0.5798], ["C", "4e", 0.2526, 0.1151, 0.621], ["C", "4e", 0.3773, 0.2005, 0.613], ["O", "4e", 0.1042, 0.5733, 0.2475], ["O", "4e", 0.2142, 0.605, 0.6671], ["O", "4e", 0.2793, 0.6374, 0.0399], ["O", "4e", 0.3866, 0.5601, 0.3458], ["N", "4e", 0.1589, 0.1811, 0.0475], ["N", "4e", 0.3159, 0.1795, 0.0689], ["H", "4e", -0.0018, 0.1672, 0.5733], ["H", "4e", 0.2283, 0.6153, 0.8002], ["H", "4e", 0.244, 0.6894, 0.6165], ["H", "4e", 0.374, 0.0929, 0.0537], ["H", "4e", 0.5015, 0.1842, 0.6354], ["S", "4e", 0.2585, 0.5499, 0.1947]], "relaxed_in": "r²SCAN+rVV10", "starting_structure": "a measured one from the Crystallography Open Database"}, "values": {"electron_mass_mₑ": 3.2, "electron_masses_by_direction_mₑ": {"along c": 1.9, "normal to the bc plane": 4.7, "along b": 5.2}, "electron_mass_within_layers_mₑ": 2.8, "electron_density_of_states_mass_mₑ": 3.1, "effective_density_of_conduction_states_at_300_K_per_cm3": 1.3e+20, "conduction_bottom_at": "zone-boundary point k = (0.5, 0, 0)", "distance_to_the_next_conduction_band_eV": 0.0, "hole_mass_mₑ": 4.8, "hole_masses_by_direction_mₑ": {"along c": 2.0, "along b": 11, "normal to the bc plane": 24}, "hole_mass_within_layers_mₑ": 3.5, "hole_density_of_states_mass_mₑ": 7.3, "effective_density_of_valence_states_at_300_K_per_cm3": 5e+20, "valence_top_at": "Γ", "distance_to_the_next_valence_band_eV": 0.0}, "ground_state": {"method": "r²SCAN+rVV10", "program": "dft", "energy_above_hull_meV_per_atom": 211, "magnetic_order": "none"}, "notes_on_the_results": {"notes": ["HSE06 puts the valence top at zone-boundary point k = (0, 0.5, 0), so the holes' masses may differ from these."], "on_the_method": {"known_error": "We have no test on bands as narrow as its electrons' and holes', whose masses depend strongly on the functional, and whose real carriers often hop as small polarons."}}, "run_times": {"this_property": ["r²SCAN+rVV10 single point with band energies, 6 runs (62 atoms, 16 k-points): from 9 s (bands at 1 k-point) to 79 s (bands at 320 k-points) on 16 vCPUs (AMD EPYC), summing to 4.4 min.", "BoltzTraP2, band interpolation and Boltzmann transport (62 atoms, 12 bands, 336 irreducible k-points): 4 s on 4 vCPUs (AMD EPYC).", "Together these used 71 vCPU-minutes."]}}